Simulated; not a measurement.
{"title": "On bare bixbyite Sc₂O₃(111), one Sc atom takes 2 HCOO", "sort": "removal by an acid", "process": "A model of a step in thermal atomic layer etching. Materials and reagents are varied systematically, so this pair needn't be a known or workable etch.", "surface": "bare bixbyite Sc₂O₃(111). The reacting atom is one of the top Sc atoms, chosen for its low coordination. It starts with 5 O as neighbours.", "notation": "Each energy is that of its equation's right side less the left, so it's negative where energy is released. What isn't in square brackets is a gas.", "series": [{"series": "On oxides, a metal atom takes 2 HCOO", "what_changes": "the surface", "here": "bare bixbyite Sc₂O₃(111)"}, {"series": "On the (111) face of a bixbyite oxide, a metal atom takes 2 HCOO", "what_changes": "the compound", "here": "Sc₂O₃"}, {"series": "On bare bixbyite Sc₂O₃(111), one Sc atom takes 2 of an anionic ligand", "what_changes": "the ligand", "here": "HCOO"}, {"series": "On bare bixbyite Sc₂O₃(111), one Sc atom takes one HCOO after another", "what_changes": "their number", "here": 2}], "method": {"slab": "The slab was cut from the crystal, at r²SCAN+rVV10's lattice, as a stoichiometric and nonpolar one whose ending the learned potential PET-MAD chose. Both its sides were relaxed in r²SCAN+rVV10 before its lowest atoms were held. For this record DFT relaxed all but the 34 held atoms of the slab's 120 (Sc₄₈O₇₂), in a periodic cell of 13.88 by 13.88 Å at 60° (1.67 nm²) that is 27.5 Å high.", "dft": "Plane-wave PAW DFT in our DFT code, with a cutoff of 570 eV (around which the plane waves fade out), the Γ point alone, Gaussian smearing of 0.02 eV and a dipole correction. Each gas is one molecule in a box, at the same cutoff. Structures were converged on r²SCAN+rVV10's own forces, to 0.03 eV/Å unless a doubt says otherwise, by our optimiser, in which a learned potential only chooses the next point. Each energy is then a single point with a search for lower electronic states, magnetic ones included. The values in HSE06-D3(BJ), rev-vdW-DF2, RPBE and ωB97M-V are such single points on r²SCAN+rVV10's structures, and not those methods' own minima or saddles. RPBE has no dispersion term, so can put a state that dispersion binds, as it does a large adsorbed molecule, far too high.", "search": "Each changed surface was searched with the potential PET-MAD-S 1.6, learned from r²SCAN without spin, with D3(BJ) added, in 432 to 576 relaxations from random starts, short hot dynamics, ligands placed anew, hops of anions and hops of protons. Only forms in which every ligand is whole and bonded to the reacting atom, and no other metal atom has moved by over 1.6 Å, were counted. Those counts include a deeper search, from new starts and with more moves of anions, for the surface with 1 HCOO on its Sc atom and 1 H on its O atoms and the surface with 2 HCOO on its Sc atom and 2 H on its O atoms. For the surface with 2 HCOO on its Sc atom and 2 H on its O atoms, DFT also relaxed a form that was found from another start. Molecules' shapes and spins were searched with the learned potential OrbMol-v2. DFT relaxed the lowest one or few of each, and its own lowest is given. A lower form may exist."}, "known_errors": ["This sort missed our check against whether acetylacetone etches oxide powders continuously, a little or not at all, which tests only an order. Over 9 cases, the energy of an atom's whole removal from one flat face in r²SCAN+rVV10 put 7 of 20 like pairs (35%) in the measured order, where the mark was 75% and chance gives 50%. So these energies alone don't tell which oxides an acid etches. No other acid was tested. Split afterwards, 4 of 6 pairs of one valence were right, but only 3 of the other 14. The likely reason is that these energies lack the entropy of the gas that is used up, and so favour a metal that takes more ligands.", "A search with twice the effort and another seed led DFT to a form of one of the changed surfaces over 0.1 eV lower in 11 of 46 repeated cases (by up to 1.33 eV). Those repeats were made without any deeper search. On halides, slabs with 1.5 to 2.1 times the atoms changed 12 cases' energies by 0.076 eV on average (2.1% of their mean size), and by at most 0.22. VASP, on the same structures and where it found the same total moments, changed 26 cases' energies by 0.035 eV on average (1.3% of their mean size), and by at most 0.18. A finer k-mesh changed 24 cases' energies by 0.007 eV on average (0.2% of their mean size), and by at most 0.08.", "With two or more ligands on the atom, one search alone can miss a far lower form. ", "Molecules and crystals passed our check of the changes between like cases, against measured or tabulated enthalpies, which include the vibrations that these energies lack. r²SCAN+rVV10's mean errors, with their shares of the enthalpies' mean size, were 0.17 eV (5%) for 19 sublimations of halides, 0.10 eV (9%) for 13 gaseous dimers and adducts, 0.31 eV (33%) for 9 gas reactions that each exchange two to four F for Cl (half of it from InF₃ alone) and 0.33 eV (35%) for 4 reactions that form gaseous acetylacetonates. In the first two groups its values mostly lie above the enthalpies. On r²SCAN+rVV10's structures the four shares were 4, 8, 50 and 52% in HSE06-D3(BJ); 11, 10, 39 and 46% in rev-vdW-DF2; 43, 42, 41 and 53% in RPBE; 4, 5, 35 and 24% in ωB97M-V.", "Energies are electronic ones, extrapolated to no smearing, with no zero-point, thermal or entropy terms and no spin–orbit coupling. They hold for this slab and coverage, and the slab's size wasn't varied for this case.", "These are differences between minima. No barrier was calculated, nor any decomposition of the ligands, and each gas is the one written molecule, though some would condense or form larger ones."], "values": [{"quantity": "energy to take up the last ligand from its acid", "definition": "[the surface with 1 HCOO on its Sc atom and 1 H on its O atoms] + HCOOH → [the surface with 2 HCOO on its Sc atom and 2 H on its O atoms]", "eV": {"r²SCAN+rVV10": -2.08, "HSE06-D3(BJ)": -2.02, "rev-vdW-DF2": -1.8, "RPBE": -1.08, "ωB97M-V": -2.18}, "agreement": "The 4 methods with dispersion agree on the sign, and span 0.38 eV, or 18% of r²SCAN+rVV10's value. RPBE, without dispersion, has the same sign as r²SCAN+rVV10."}], "notes": ["In the search for the surface with 1 HCOO on its Sc atom and 1 H on its O atoms, the learned potential met a form 0.55 eV below its own lowest, in which a ligand was no longer bonded to the reacting atom, and which DFT didn't calculate. That form was passed over, so the state may be metastable.", "In the search for the surface with 2 HCOO on its Sc atom and 2 H on its O atoms, the learned potential met a form 0.61 eV below the given one, in which a ligand was no longer bonded to the reacting atom, and which DFT didn't calculate. That form was passed over, so the state may be metastable.", "With 2 HCOO, 1 of the surface's own O has changed site. That state's energy includes this, on which the methods can differ much."], "states": {"about": "All of these are r²SCAN+rVV10's, unless a key names another method. An atom's number is its place in the cell, and a bonded neighbour is any atom within about 1.3 times the sum of the covalent radii. A slab's gap and edges are those of the whole thin slab at its k-points, surface states and underside included, so they aren't the material's own. The dipole is the whole cell's, and is positive where its positive end is on top. Numbers differ from state to state. Positions are those of the reacting atom, its ligands and their bonded neighbours, or of the atoms around a vacancy, with the vacuum along +z.", "each": [{"state": "the starting surface", "formula": "Sc₄₈O₇₂", "bonded_neighbours_Å": {"Sc23": "O100 2.03, O74 2.04, O104 2.08, O101 2.09, O83 2.23"}, "bonds_that_tie_it_to_the_surface_Å": {"Sc23": [2.03, 2.04, 2.08, 2.09, 2.23]}, "bader_charges_e": {"Sc23": 2.08}, "gap_eV": {"r²SCAN+rVV10": 4.13, "HSE06-D3(BJ)": 5.11}, "band_edges_from_the_vacuum_eV": {"r²SCAN+rVV10": {"highest_filled": -6.4, "lowest_empty": -2.27}, "HSE06-D3(BJ)": {"highest_filled": -7.08, "lowest_empty": -1.97}}, "dipole_e_Å": 0.0, "positions_Å": "Sc23 18.87 11.12 12.78; O74 19.23 11.01 10.78; O83 17.01 12.08 12.01; O100 17.41 9.79 13.26; O101 19.23 13.15 13.15; O104 20.63 10.08 13.15"}, {"state": "the surface with 1 HCOO on its Sc atom and 1 H on its O atoms", "formula": "Sc₄₈CH₂O₇₄", "other_starts_relaxed_by_dft_lie_higher_by_eV": [0.08, 0.14, 0.24], "bonded_neighbours_Å": {"Sc23": "O101 2.01, O104 2.09, O74 2.13, O83 2.17, O123 2.24, O100 2.28", "H125": "O100 0.96"}, "bonds_that_tie_it_to_the_surface_Å": {"Sc23": [2.01, 2.09, 2.13, 2.17, 2.28]}, "ligands'_bonds_to_metal_atoms_Å": ["HCOO: O121–Sc27 2.16, O123–Sc23 2.24"], "rise_from_its_starting_place_Å": 0.11, "bader_charges_e": {"Sc23": 2.11, "O121": -1.31, "O123": -1.29, "sum over the ligands": -0.81}, "gap_eV": {"r²SCAN+rVV10": 4.16, "HSE06-D3(BJ)": 5.14}, "dipole_e_Å": 0.04}, {"state": "the surface with 2 HCOO on its Sc atom and 2 H on its O atoms", "formula": "Sc₄₈C₂H₄O₇₆", "other_starts_relaxed_by_dft_lie_higher_by_eV": [0.62, 0.73, 0.82, 0.87, 0.96, 0.96], "bonded_neighbours_Å": {"Sc23": "O100 2.04, O101 2.05, O83 2.06, O74 2.11, O125 2.24, O127 2.30", "H121": "O104 0.96", "H122": "O99 0.96"}, "bonds_that_tie_it_to_the_surface_Å": {"Sc23": [2.04, 2.05, 2.06, 2.11]}, "ligands'_bonds_to_metal_atoms_Å": ["HCOO: O123–Sc27 2.17, O125–Sc23 2.24", "HCOO: O127–Sc23 2.30, O127–Sc43 2.32, O129–Sc37 2.26"], "rise_from_its_starting_place_Å": 0.09, "bader_charges_e": {"Sc23": 2.1, "O123": -1.31, "O125": -1.28, "O127": -1.34, "O129": -1.26, "sum over the ligands": -1.62}, "gap_eV": {"r²SCAN+rVV10": 3.88, "HSE06-D3(BJ)": 5.05}, "band_edges_from_the_vacuum_eV": {"r²SCAN+rVV10": {"highest_filled": -6.09, "lowest_empty": -2.21}, "HSE06-D3(BJ)": {"highest_filled": -6.76, "lowest_empty": -1.71}}, "dipole_e_Å": 0.29, "positions_Å": "Sc23 18.67 11.28 12.87; Sc27 17.37 14.07 12.69; Sc37 20.79 7.78 12.60; Sc43 22.71 10.90 12.77; O74 19.29 10.99 10.87; O83 16.98 12.04 11.97; O99 15.54 7.08 13.74; O100 17.37 9.74 13.19; O101 19.22 13.25 12.99; O104 17.20 4.14 13.87; H121 17.32 4.16 14.82; H122 15.64 7.29 14.67; O123 16.72 13.26 14.59; C124 17.38 12.51 15.36; O125 18.22 11.65 15.03; H126 17.18 12.63 16.44; O127 20.62 10.31 13.60; C128 20.64 9.62 14.71; O129 21.05 8.46 14.75; H130 20.26 10.12 15.61"}, {"state": "HCOOH", "formula": "CH₂O₂", "bonded_neighbours_Å": {"H1": "O2 0.97"}, "bader_charges_e": {"H1": 0.59, "O4": -1.21}}]}, "run_times": ["r²SCAN+rVV10 relaxation in our DFT code, with the learned potential PET-MAD choosing the steps, 13 runs (120 to 130 atoms): 40 to 283 s each on 16 vCPUs (AMD EPYC, Intel Xeon).", "r²SCAN+rVV10 single point in our DFT code, with a search for lower electronic states, 13 runs (120 to 130 atoms): 96 to 495 s each on 16 vCPUs (AMD EPYC, Intel Xeon).", "search for low forms with the learned potential PET-MAD and D3(BJ), 6 runs (122 to 130 atoms): 1,370 to 4,020 s each on 16 vCPUs (AMD EPYC, Intel Xeon).", "search for low forms with the learned potential PET-MAD and D3(BJ) (120 atoms): 2,030 s on 32 vCPUs (Intel Xeon).", "rev-vdW-DF2 single point in our DFT code, with a search for lower electronic states, 3 runs (120 to 130 atoms): 44 to 115 s each on 16 vCPUs (AMD EPYC, Intel Xeon).", "RPBE single point in our DFT code, with a search for lower electronic states, 3 runs (120 to 130 atoms): 34 to 148 s each on 16 vCPUs (AMD EPYC, Intel Xeon).", "HSE06-D3(BJ) single point in our DFT code, with a search for lower electronic states (120 atoms): 22 s on one H200.", "ωB97M-V single point in our DFT code, with a search for lower electronic states (120 atoms): 44 s on one H200.", "HSE06-D3(BJ) single point in our DFT code, with a search for lower electronic states, 2 runs (125 to 130 atoms): 25 to 26 s each on one H100.", "ωB97M-V single point in our DFT code, with a search for lower electronic states, 2 runs (125 to 130 atoms): 66 to 73 s each on one H100.", "search for a molecule's low forms with the learned potential OrbMol-v2 (5 atoms): 11 s on 8 vCPUs (AMD EPYC).", "r²SCAN+rVV10 relaxation of a molecule in our DFT code, with the learned potential OrbMol-v2 choosing the steps (5 atoms): 16 s on 16 vCPUs (AMD EPYC).", "r²SCAN+rVV10 single point of a molecule in our DFT code, with a search for lower electronic states (5 atoms): 40 s on 8 vCPUs (AMD EPYC).", "rev-vdW-DF2 single point of a molecule in our DFT code, with a search for lower electronic states (5 atoms): 21 s on 8 vCPUs (AMD EPYC).", "RPBE single point of a molecule in our DFT code, with a search for lower electronic states (5 atoms): 13 s on 8 vCPUs (AMD EPYC).", "HSE06-D3(BJ) single point of a molecule in our DFT code, with a search for lower electronic states (5 atoms): 28 s on 8 vCPUs (AMD EPYC).", "ωB97M-V single point of a molecule in our DFT code, with a search for lower electronic states (5 atoms): 72 s on 8 vCPUs (AMD EPYC)."]}